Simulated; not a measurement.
{"formula": "Y2Hf2O5Se2", "space_group": "I4/mmm", "property": "point defect", "of": {"defect": "N on Se's site"}, "method": {"name": "HSE06 supercell at one k-point, with the atoms held where r²SCAN left them after a search in PBEsol, and corrected for its size", "program": "VASP 6.6.1, with our DFT code for the band gap and the permittivities, and pydefect 0.10.1 for the correction", "known_error": "Only two deep acceptors' levels were checked, which were 0.06 and 0.13 eV deeper than measured; it binds localised holes less deeply than our study in r²SCAN, by up to 2 eV in the widest gaps."}, "notes": ["Charges from +1 to −1 were calculated, in a supercell of 99 atoms whose images lie 11.8 Å apart. There, at one mean-value k-point, away from Γ, VASP relaxed nine defect structures with PBEsol, and then, with r²SCAN, the best at each charge that the defect held. A relaxation stops, often at its first step in the second functional, once it is predicted to gain under 4 meV more in the first or 8 meV in the second, and that gain is counted. One that runs out of steps may have up to 50 meV left. The size correction (after Kumagai and Oba) uses a static permittivity of 13.2 to 16.7 by axis.", "Only the nearest neighbours are listed, so longer bonds may be left out.", "The remaining notes are on the crystal's structure and ground state.", "The gap in r²SCAN is typically 20 to 30% too narrow, by our tests.", "With spin–orbit coupling a gap in r²SCAN is usually too narrow, so it needn't be nearer the real one than the gap without."], "caution": "Some of these results are doubtful; see the notes after them.", "structure": {"cell": {"a": 3.944, "c": 24.362}, "sites": [["Y", "4e", 0, 0, 0.3343], ["Hf", "4e", 0, 0, 0.0796], ["O", "2a", 0, 0, 0], ["O", "8g", 0, 0.5, 0.1031], ["Se", "4e", 0, 0, 0.2065]], "relaxed_in": "r²SCAN", "starting_structure": "a calculated one, made by putting other elements into a structure from the Materials Project or the Crystallography Open Database and relaxing it with the learned potential PET-OMat"}, "values": {"host_band_gap_eV": 3.1, "stable_charges": [0, -1], "further_charges_may_be_stable": true, "transition_levels": [{"charges": "0/-1", "above_valence_band_eV": 0.62, "below_conduction_band_eV": 2.48}]}, "ground_state": {"method": "r²SCAN", "program": "our DFT code", "energy_above_hull_meV_per_atom": 35, "magnetic_order": "none"}, "notes_on_the_results": {"notes": ["VASP then ran HSE06 on three of the defect's structures and on the perfect cell, with the atoms held. Those are the states that were stable in r²SCAN or might become so, and the hybrid hasn't tested any other charge. The valence-band top is the perfect cell's highest level, moved by r²SCAN's step from its k-point to the true top, and the gap of 3.1 eV is HSE06's by our DFT code. These values leave out spin–orbit coupling, which narrows the ground state's gap by 0.14 eV.", "As the Fermi level rises through the gap, the defect's charge goes from 0 to −1. (0/−1) lies 0.62 eV above the valence-band top and 2.48 eV below the conduction-band bottom. No positive state was found to be stable in the gap (but no starting structure put a second hole into the first one's distortion).", "Counting from the valence-band top, the study from r²SCAN's energies, in the same gap, has (0/−1) at 0.74 eV. That study's energy at a charge of 0 isn't plain r²SCAN's, whose self-interaction tends to spread a carrier. The trapped hole's energy is taken from its orbital, as calculated in the same structure without that carrier.", "At a charge of −1, it has 1 Hf at 2.30 Å, 4 Y at 2.47 to 2.57 Å and 4 O at 2.74 to 2.76 Å, where Se had 5 Y at 2.96 to 3.12 Å, 1 Hf at 3.09 Å, 4 O at 3.20 Å and 4 Se at 3.50 Å (of which 1 Y is now 4.02 Å away and 4 Se are now 3.91 to 3.94 Å away), and lies 0.7 Å off the site. At a charge of 0, with one unpaired electron and 71% of the atoms' spin on one N, it has 1 Hf at 2.49 Å, 4 Y at 2.58 to 2.69 Å and 4 O at 2.74 to 2.80 Å, where Se had 5 Y at 2.96 to 3.12 Å, 1 Hf at 3.09 Å, 4 O at 3.20 Å and 4 Se at 3.50 Å (of which 1 Y is now 3.96 Å away and 4 Se are now 3.83 to 3.87 Å away), and lies 0.6 Å off the site.", "With self-interaction taken out, the study in r²SCAN traps a hole 0.74 eV from the valence-band top, at a charge of 0. Methods can differ by half an eV or more on such a carrier, even on one structure.", "HSE06 often makes so wide a gap too narrow, by a few tenths of an eV or, in the widest, by over 2 eV, so levels may lie further from one edge or both than is given, and one just inside the true gap may be missed."]}, "run_times": {"this_property": ["Our DFT code, HSE06 single point (11 atoms, 49 k-points): 27 s on 16 vCPUs (AMD EPYC).", "Our DFT code, r²SCAN single point with band energies (11 atoms, 144 k-points, bands at 4 k-points): 10 s on 4 vCPUs (AMD EPYC).", "Our DFT code, r²SCAN DFPT Γ-point phonons, permittivity and Born charges with their ground state (11 atoms, 100 k-points, further k-points of its own for the field's response): 35 s on 16 vCPUs (AMD EPYC).", "pydefect, finite-size charge corrections, 17 runs: 2 to 5 s each on 4 vCPUs (AMD EPYC), summing to 57 s.", "Its runs, timed or not, include those on the perfect crystal, and the semilocal search for the defect's structures."]}}